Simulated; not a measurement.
{"title": "The residual resistivity of Ir (fcc) with Mo on sites of Ir, 12.0 for each 100 of all its sites", "composition, at.%": {"Ir": 88.0, "Mo": 12.0}, "the perfect crystal": "Ir (fcc), Fm-3m (225)", "series": ["The residual resistivity of Ir (fcc) with Mo on sites of Ir", "The residual resistivity of Ir (fcc) with defects, about 12 for each 100 of all the crystal's sites", "The residual resistivity of metals with Mo on sites of the host, about 12 for each 100 of all the crystal's sites"], "method": "The Kubo–Greenwood formula, summed by our own script on the levels and velocities of plane-wave PAW DFT in VASP 6.6.1, in r²SCAN, PBEsol and LDA, all on structures that PBEsol relaxed at 400 eV on 2×2×2 k-points. Each method has one self-consistent run on each cell, on 8 other inequivalent k-points, at 400 eV, with a Gaussian smearing of 0.1 eV and the PBE PAW datasets Mo and Ir. The runs have no spin, and no moments were tried. A periodic cell conducts perfectly by itself, so each one's conductivity, as a mean over directions, was summed with an added scattering rate η of 0.1 to 0.5 eV (a Lorentzian's half width), and fitted to 1/(ρ + aη) + cη. The result is the cells' mean ρ, and the extrapolation is our own. The atoms are at rest, so it leaves out phonons, as well as grain boundaries, surfaces, spin–orbit coupling and localisation beyond the cell.", "structures found by": "Three supercells of different shapes each had 208 Ir sites. In each, 25 random Ir atoms were replaced by Mo. Each cell was shaken and relaxed on the learned potential PET-MAD, and PBEsol then relaxed its atoms and its cell. The disorder is frozen in, and wasn't annealed. We didn't calculate whether the crystal would hold so much, or would hold it in this form, so a real film may instead have other defects, clusters or a second phase.", "our tests": "We compared about 680 of our results with about 3 defects for each 100 sites, in PBEsol, with the dilute limit by another method and program, which they needn't match exactly. In hosts with ample carriers, about 530 defects with no spin gave a median of 0.99 times that limit, with four fifths between 0.78 and 1.22 times, and all between 0.3 and 2.5. Another 70 weak scatterers, whose limit is under 5 µΩ·cm, gave 0.8 to 2.3 times, and 34 that were run with spin 0.2 to 1.9. In semimetals and other hosts with few carriers, 46 gave 0.1 to 3.3 times. That leaves out the cases that we call unresolved and ten whose guests lay in another place, and no larger amount was compared. The functionals share these errors, so their spread is no bound on them.", "lab check": "This method narrowly passed its lab check on crystals. r²SCAN (or PBEsol, for three with moments) was off by a factor of 1.32 on average, where our limit for passing is 1.35, against the measured residual resistivities of 21 crystals with 2 to 26% of vacancies or solutes. It gave 0.6 to 1.3 times the measured value, but 3.5 times for one nitride whose perfect crystal is unstable. It put in the right order all ten pairs that differ only in amount, and whose measured values differ by over 20%. None had interstitials or exchanged atoms, and none was of NiAl, TiN, Ru, Mo, Rh or Ir.", "doubts": ["Spin–orbit coupling, which these values lack, raised the resistivity of a lone defect of their sort by 25% in our other runs."], "results": {"r²SCAN": {"the residual resistivity, in µΩ·cm": 22.3, "the same from each cell alone, µΩ·cm": [24.2, 22.1, 20.8], "the same from η of 0.2 to 0.6 eV, µΩ·cm": 23.2, "the same for the perfect crystal, which should give zero, µΩ·cm": 0.1, "states at the Fermi level, per eV and atom": 0.79, "the perfect crystal's states there": 0.81}, "PBEsol": {"the residual resistivity, in µΩ·cm": 21.6, "the same from each cell alone, µΩ·cm": [23.4, 21.2, 20.1], "the same from η of 0.2 to 0.6 eV, µΩ·cm": 22.4, "the same for the perfect crystal, which should give zero, µΩ·cm": 0.1, "states at the Fermi level, per eV and atom": 0.83, "the perfect crystal's states there": 0.84}, "LDA": {"the residual resistivity, in µΩ·cm": 21.0, "the same from each cell alone, µΩ·cm": [22.7, 20.8, 19.6], "the same from η of 0.2 to 0.6 eV, µΩ·cm": 21.9, "the same for the perfect crystal, which should give zero, µΩ·cm": 0.1, "states at the Fermi level, per eV and atom": 0.83, "the perfect crystal's states there": 0.84}}, "the methods' range, as % of their mean": 6, "the resistivity over the number of defects for each 100 of all the sites, µΩ·cm": {"r²SCAN": 1.9, "PBEsol": 1.8, "LDA": 1.7}, "each element's rough share of the states at the Fermi level within the atoms' spheres, in r²SCAN, %": {"Ir": 88, "Mo": 12}, "the relaxed cells, in PBEsol": {"density, g/cm³": 21.1, "the perfect crystal's density, g/cm³": 22.6, "swelling over the perfect crystal with as many sites, % by volume (unsure by 0.5 points or more)": 0.6, "the largest principal strain of any cell against the perfect crystal, at equal volumes, % (unsure by up to 2 points)": 0.1, "rms move of the atoms from their sites, Å": 0.03, "shortest and typical distance from an atom of the first element to the nearest of the second, Å": {"Mo–Mo": [2.67, 2.81], "Mo–Ir": [2.64, 2.67], "Ir–Ir": [2.65, 2.69]}}, "the first cell": {"vectors, Å": [[3.846, -9.606, 9.608], [3.848, -7.684, -11.529], [13.451, 5.758, -0.001]], "atoms, Å": [["Mo", 15.37, -13.5, -1.95], ["Mo", 19.24, -9.62, -1.91], ["Mo", 15.39, -11.46, -0.01], ["Mo", 7.71, -5.81, -9.61], ["Mo", 5.78, -9.59, -7.71], ["Mo", 11.53, -3.88, -7.66], ["Mo", 5.78, -11.55, -5.75], ["Mo", 15.35, -5.75, -1.92], ["Mo", 9.61, -13.4, -0.01], ["Mo", 5.76, -7.7, -5.73], ["Mo", 7.69, -9.59, -1.93], ["Mo", 13.46, -9.6, 3.82], ["Mo", 5.77, -5.78, -3.87], ["Mo", 9.63, -3.89, -1.95], ["Mo", 17.29, -3.85, 5.76], ["Mo", 19.18, -7.67, 3.83], ["Mo", 5.78, -3.85, -1.91], ["Mo", 7.65, -1.88, -1.94], ["Mo", 9.63, 0.02, -1.96], ["Mo", 3.85, -7.67, 0.01], ["Mo", 9.63, -1.93, 0.07], ["Mo", 9.59, -7.69, 5.76], ["Mo", 11.52, -5.78, 5.77], ["Mo", 13.47, -3.85, 5.77], ["Mo", 11.54, 3.83, -0.01], ["Ir", 17.26, -3.85, -9.61], ["Ir", 17.32, -5.77, -7.68], ["Ir", 17.29, -7.66, -5.76], ["Ir", 15.38, -11.55, -3.85], ["Ir", 17.3, -9.61, -3.84], ["Ir", 19.21, -7.69, -3.86], ["Ir", 17.27, -11.54, -1.93], ["Ir", 11.54, -5.73, -9.61], ["Ir", 13.43, -3.83, -9.61], ["Ir", 15.35, -1.95, -9.67], ["Ir", 9.59, -9.61, -7.67], ["Ir", 11.53, -7.7, -7.69], ["Ir", 13.45, -5.74, -7.69], ["Ir", 15.39, -3.86, -7.66], ["Ir", 9.61, -11.53, -5.76], ["Ir", 11.53, -9.59, -5.78], ["Ir", 13.44, -7.68, -5.76], ["Ir", 15.37, -5.79, -5.78], ["Ir", 17.31, -3.85, -5.78], ["Ir", 9.61, -13.45, -3.84], ["Ir", 11.53, -11.51, -3.87], ["Ir", 13.47, -9.61, -3.85], ["Ir", 15.38, -7.67, -3.85], ["Ir", 17.3, -5.78, -3.85], ["Ir", 9.62, -15.34, -1.89], ["Ir", 11.51, -13.47, -1.88], ["Ir", 13.47, -11.52, -1.89], ["Ir", 15.38, -9.59, -1.9], ["Ir", 17.29, -7.69, -1.92], ["Ir", 17.32, -9.61, -0.02], ["Ir", 19.24, -7.68, -0.02], ["Ir", 5.77, -7.68, -9.6], ["Ir", 9.65, -3.84, -9.63], ["Ir", 7.66, -7.7, -7.67], ["Ir", 9.63, -5.75, -7.71], ["Ir", 13.44, -1.93, -7.71], ["Ir", 15.37, 0.04, -7.69], ["Ir", 7.64, -9.62, -5.76], ["Ir", 9.62, -7.68, -5.78], ["Ir", 11.53, -5.76, -5.78], ["Ir", 13.49, -3.86, -5.8], ["Ir", 15.38, -1.89, -5.78], ["Ir", 7.68, -11.52, -3.84], ["Ir", 9.62, -9.6, -3.84], ["Ir", 11.53, -7.7, -3.82], ["Ir", 13.46, -5.77, -3.83], ["Ir", 15.38, -3.86, -3.81], ["Ir", 7.68, -13.44, -1.92], ["Ir", 9.65, -11.52, -1.91], ["Ir", 11.52, -9.61, -1.91], ["Ir", 13.48, -7.7, -1.92], ["Ir", 17.29, -3.85, -1.92], ["Ir", 7.69, -15.36, 0.0], ["Ir", 11.54, -11.54, 0.01], ["Ir", 13.47, -9.6, 0.01], ["Ir", 15.36, -7.67, -0.02], ["Ir", 17.3, -5.78, -0.01], ["Ir", 13.47, -11.55, 1.92], ["Ir", 15.37, -9.63, 1.94], ["Ir", 17.31, -7.69, 1.92], ["Ir", 3.85, -7.69, -7.68], ["Ir", 5.78, -5.76, -7.69], ["Ir", 7.67, -3.86, -7.69], ["Ir", 7.68, -5.77, -5.78], ["Ir", 9.65, -3.85, -5.79], ["Ir", 11.54, -1.94, -5.78], ["Ir", 13.48, 0.01, -5.79], ["Ir", 5.76, -9.6, -3.86], ["Ir", 7.71, -7.68, -3.87], ["Ir", 9.61, -5.75, -3.85], ["Ir", 11.53, -3.83, -3.84], ["Ir", 13.46, -1.93, -3.88], ["Ir", 15.37, 0.0, -3.85], ["Ir", 5.78, -11.51, -1.91], ["Ir", 9.62, -7.71, -1.91], ["Ir", 11.53, -5.75, -1.93], ["Ir", 13.47, -3.86, -1.92], ["Ir", 15.36, -1.96, -1.89], ["Ir", 7.71, -11.54, -0.01], ["Ir", 9.58, -9.6, -0.01], ["Ir", 11.53, -7.67, 0.01], ["Ir", 13.46, -5.78, -0.02], ["Ir", 15.38, -3.85, 0.01], ["Ir", 7.69, -13.46, 1.94], ["Ir", 9.62, -11.54, 1.9], ["Ir", 11.55, -9.61, 1.94], ["Ir", 13.47, -7.71, 1.92], ["Ir", 15.39, -5.78, 1.91], ["Ir", 17.3, -3.84, 1.91], ["Ir", 15.36, -7.69, 3.86], ["Ir", 17.31, -5.78, 3.86], ["Ir", 3.84, -5.77, -5.76], ["Ir", 5.76, -3.87, -5.77], ["Ir", 7.69, -1.91, -5.75], ["Ir", 3.85, -7.67, -3.84], ["Ir", 7.67, -3.84, -3.81], ["Ir", 9.63, -1.92, -3.82], ["Ir", 11.53, -0.01, -3.85], ["Ir", 13.48, 1.9, -3.85], ["Ir", 5.76, -7.67, -1.92], ["Ir", 7.68, -5.75, -1.93], ["Ir", 11.48, -1.9, -1.92], ["Ir", 13.49, 0.01, -1.91], ["Ir", 5.76, -9.59, -0.02], ["Ir", 7.69, -7.68, -0.02], ["Ir", 9.62, -5.75, 0.0], ["Ir", 11.52, -3.83, -0.01], ["Ir", 13.45, -1.93, 0.0], ["Ir", 15.38, -0.05, 0.0], ["Ir", 5.78, -11.51, 1.95], ["Ir", 7.7, -9.6, 1.91], ["Ir", 9.61, -7.7, 1.93], ["Ir", 11.51, -5.76, 1.94], ["Ir", 13.45, -3.86, 1.92], ["Ir", 15.38, -1.93, 1.92], ["Ir", 7.68, -11.53, 3.83], ["Ir", 9.61, -9.57, 3.85], ["Ir", 11.54, -7.66, 3.84], ["Ir", 13.45, -5.74, 3.85], ["Ir", 15.36, -3.83, 3.86], ["Ir", 13.44, -7.72, 5.76], ["Ir", 15.39, -5.76, 5.74], ["Ir", 3.87, -3.84, -3.86], ["Ir", 5.77, -1.92, -3.84], ["Ir", 7.71, -0.01, -3.86], ["Ir", 3.85, -5.75, -1.94], ["Ir", 11.52, 1.91, -1.91], ["Ir", 13.46, 3.85, -1.91], ["Ir", 5.75, -5.77, -0.01], ["Ir", 7.73, -3.82, -0.05], ["Ir", 11.53, -0.03, -0.01], ["Ir", 13.45, 1.95, 0.01], ["Ir", 5.74, -7.7, 1.91], ["Ir", 7.68, -5.76, 1.92], ["Ir", 9.61, -3.83, 1.9], ["Ir", 11.55, -1.91, 1.9], ["Ir", 13.47, 0.01, 1.92], ["Ir", 5.76, -9.61, 3.84], ["Ir", 7.7, -7.69, 3.86], ["Ir", 9.62, -5.78, 3.88], ["Ir", 11.54, -3.86, 3.86], ["Ir", 13.46, -1.93, 3.89], ["Ir", 15.37, 0.0, 3.86], ["Ir", 5.76, -11.52, 5.76], ["Ir", 7.7, -9.6, 5.77], ["Ir", 15.38, -1.94, 5.76], ["Ir", 11.54, -7.69, 7.68], ["Ir", 13.45, -5.77, 7.71], ["Ir", 15.39, -3.85, 7.67], ["Ir", 1.92, -3.84, -1.91], ["Ir", 3.85, -1.96, -1.94], ["Ir", 5.75, 0.0, -1.91], ["Ir", 3.85, -3.84, 0.0], ["Ir", 5.79, -1.96, -0.02], ["Ir", 7.69, -0.07, -0.01], ["Ir", 9.61, 1.92, 0.02], ["Ir", 3.84, -5.75, 1.9], ["Ir", 5.76, -3.84, 1.92], ["Ir", 7.7, -1.93, 1.9], ["Ir", 9.61, -0.01, 1.91], ["Ir", 11.52, 1.91, 1.91], ["Ir", 3.85, -7.69, 3.86], ["Ir", 5.78, -5.78, 3.84], ["Ir", 7.68, -3.85, 3.83], ["Ir", 9.6, -1.93, 3.84], ["Ir", 11.54, -0.06, 3.86], ["Ir", 5.78, -7.72, 5.76], ["Ir", 7.7, -5.76, 5.76], ["Ir", 9.62, -3.86, 5.76], ["Ir", 11.52, -1.97, 5.74], ["Ir", 5.74, -9.59, 7.69], ["Ir", 7.68, -7.67, 7.68], ["Ir", 9.62, -5.76, 7.67], ["Ir", 1.95, -1.93, 0.0], ["Ir", 3.84, 0.0, 0.02], ["Ir", 5.75, 1.94, 0.0], ["Ir", 1.91, -3.83, 1.95], ["Ir", 3.83, -1.93, 1.95], ["Ir", 5.75, 0.02, 1.93], ["Ir", 3.82, -3.82, 3.88], ["Ir", 3.85, -5.75, 5.76], ["Ir", 3.84, -7.68, 7.68], ["Ir", 21.12, -11.52, -1.91]]}, "run_times": ["relaxations with the learned potential PET-MAD, and not DFT, 4 runs (208 atoms): 32 to 38 s each on 4 vCPUs (AMD EPYC).", "PBEsol relaxation, in VASP, 4 runs (208 atoms): 1,807 to 4,107 s each on 32 vCPUs (AMD EPYC).", "r²SCAN single point with optical matrix elements, in VASP, 6 runs (208 atoms): 3,081 to 9,238 s each on 32 vCPUs (AMD EPYC, Intel Xeon).", "PBEsol single point with optical matrix elements, in VASP, 6 runs (208 atoms): 2,370 to 6,326 s each on 32 vCPUs (AMD EPYC).", "LDA single point with optical matrix elements, in VASP, 6 runs (208 atoms): 1,721 to 5,918 s each on 32 vCPUs (AMD EPYC, Intel Xeon)."]}